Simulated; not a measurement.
{"formula": "BaPt2Cu", "space_group": "R-3m", "property": "electric field gradients and quadrupole couplings", "method": {"name": "r²SCAN", "program": "dft", "known_error": "These runs use's own PAW data, which differ from the ground state's."}, "notes": ["The gradients are for atoms at rest. Vzz is the tensor's principal value of largest size. A coupling is the size of eQVzz/h, for the isotope's tabulated quadrupole moment Q (Stone, IAEA, INDC(NDS)-0833, 2021).", "Spin–orbit coupling is left out, which can move the gradients at and beside Pt. In our tests it moved some heavy elements' by next to nothing, and Bi's in Bi₂Se₃ by over half.", "We haven't compared a gradient at Pt with measurement, so the known error doesn't cover it."], "caution": "Some of these results are doubtful; see the notes after them.", "structure": {"cell": {"a": 4.474, "c": 16.349}, "sites": [["Ba", "3a", 0, 0, 0], ["Pt", "6c", 0, 0, 0.1835], ["Cu", "3b", 0, 0, 0.5]], "relaxed_in": "r²SCAN", "starting_structure": "a calculated one from the Alexandria database"}, "values": {"sites": {"Ba": {"Vzz_1e21_V_per_m2": -16.3, "asymmetry": 0.0, "isotope": "137Ba", "quadrupole_coupling_size_MHz": 93.0, "highest_NQR_line_MHz": 46.5}, "Pt": {"Vzz_1e21_V_per_m2": 32.8, "asymmetry": 0.0, "Vzz_axis": "along c"}, "Cu": {"Vzz_1e21_V_per_m2": 4.7, "asymmetry": 0.0, "isotope": "63Cu", "quadrupole_coupling_size_MHz": 25.0, "highest_NQR_line_MHz": 12.5}}}, "ground_state": {"method": "r²SCAN", "program": "dft", "energy_above_hull_meV_per_atom": 102, "magnetic_order": "none"}, "notes_on_the_results": {"notes": ["By Löwdin's projections in the DFT code, Pt's d orbitals hold 9.12 electrons, and dxy + dx²−y² − (dxz + dyz)/2 − dz² is −0.16, with z along the axis of Vzz. These counts move charge from anions to cations, so they compare only between sites with like neighbours, and to about 0.03 electron. A positive imbalance makes Vzz more positive, but uneven p orbitals, which aren't counted, often outweigh it.", "The gradient at Pt is what is left of large parts that cancel.", "At Ba and Cu, a coarser mesh of k-points may change the gradient by up to a quarter, or by 0.04 × 10²¹ V/m² where it is small."]}, "run_times": {"this_property": ["r²SCAN single point with electric field gradients (4 atoms, 12,800 k-points): 78 s on 4 vCPUs (Intel Xeon).", "r²SCAN single point with electric field gradients on a coarser k-mesh as a check (4 atoms, 5,324 k-points): 98 s on 4 vCPUs (Intel Xeon).", "r²SCAN single point (4 atoms, 2,560 k-points): 40 s on 4 vCPUs (Intel Xeon).", "Together these used 14 vCPU-minutes."]}}